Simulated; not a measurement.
{"formula": "MgPt2Ga", "space_group": "I4/mmm", "property": "Bader charges", "method": {"name": "r²SCAN, with Bader's analysis of the density", "program": "our DFT code", "known_error": "In our tests on over 100 crystals, our DFT code's and VASP's mean charges of an element differed by 0.01 e in the median, and by about 0.3 e at most, in perchlorates, where our DFT code's match a calculation with all the electrons."}, "notes": ["A Bader charge is not an oxidation state: in a salt it's usually smaller, and in an alloy it also counts how the atoms share the space.", "Our own script averages the atoms' charges, and gives any maximum of the density on a bond between two like atoms of a non-metal or metalloid to those atoms.", "Electrons between the atoms, as in an electride, count as an atom's unless the density has a maximum there.", "The values leave out spin–orbit coupling."], "structure": {"cell": {"a": 4.057, "c": 7.258}, "sites": [["Mg", "2a", 0, 0, 0], ["Pt", "4d", 0, 0.5, 0.25], ["Ga", "2b", 0, 0, 0.5]], "relaxed_in": "r²SCAN", "starting_structure": "a calculated one from the Alexandria database"}, "values": {"mean_charges_e": {"Mg": 1.64, "Pt": -1.13, "Ga": 0.62}, "mean_basin_volumes_Å3": {"Mg": 4.9, "Pt": 21.3, "Ga": 12.2}}, "ground_state": {"method": "r²SCAN", "program": "our DFT code", "energy_above_hull_meV_per_atom": 20, "magnetic_order": "none"}, "notes_on_the_results": {"notes": ["The remaining notes are on the crystal's structure and ground state.", "The crystal's relaxation began in space group Fmmm with 4 atoms in the primitive cell, and ended within 0.03 Å of the higher symmetry of space group I4/mmm.", "Another structure of this formula, one from OQMD in space group P4/mmm, lies 14 meV per atom below the crystal."]}, "run_times": {"this_property": ["Our DFT code, r²SCAN single point with Bader charges (4 atoms, 3,456 k-points): 27 s on 4 vCPUs (Intel Xeon)."]}}